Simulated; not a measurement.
{"step": "Hf(HF)(NH)F2* → Hf(NH)F2* + HF*", "face": "HfN(100)", "about": "Part of a network of reactions for the thermal atomic layer deposition of HfN on itself. The slab was cut from the crystal at rev-vdW-DF2's lattice (a = 4.529 Å), and is 6.9 Å thick, with its lowest 50% of atoms held and Hf and N outermost. In rev-vdW-DF2 it had the lowest surface energy of 6 endings with the film's own formula, of 6 low-index faces that aren't polar, each in its smallest cell. In rev-vdW-DF2's tests of this slab with Cl, CO and an adatom, a finer k-mesh than the energies' moved an energy of adsorption by up to 0.02 eV (1.1%), a wider cell (where the site was the same) by 0.01 eV (0.6%), and more held layers by 0.07 eV (3.0%), where the percentages are of those energies' mean size. Its low work function can bring the program's warning of density in the vacuum, but 7.5 Å more vacuum moved the energies of NH₃, NH₂ and Br by at most 0.001 eV (0.1% of their binding). Vibrations are taken on a rigid slab, so by the reduced mass the stretch of a bond to one of its N, other than H's, can be a quarter or more too low.", "method": "Plane-wave PAW DFT in our DFT code. rev-vdW-DF2 made the structures and vibrations, from starts that learned potentials proposed, and r²SCAN+rVV10, optB88-vdW and RPBE are single points on those structures. optB88-vdW is close kin to rev-vdW-DF2, so their agreement shows little, and RPBE has no dispersion, so it binds large fragments too weakly. A star marks what is adsorbed. Each fragment is alone in its cell on a clean face, where a film that grows is crowded and rough. Energies are electronic, with no zero-point energy unless they say so. The slab is Hf40N40, with its lowest 40 atoms held, in a cell of 1.03 nm² by 25 Å, with a dipole correction. Its k-mesh is 2×2 shifted for structures and 3×3 for energies, which are extrapolated from a Gaussian smearing of 0.2 eV. Each energy had a search for lower electronic states. rev-vdW-DF2's also tested for a magnet, and the other methods have spin only where it found one. Wavenumbers are with the slab held still, so by the reduced mass the stretch of a bond to one of its atoms is too low, by up to about half where that atom is much the lighter. Reactants and products are each at their lowest found, and apart, from runs that aren't among those timed here. Atoms count as bonded within 1.22 times the sum of their covalent radii plus 0.1 Å, and hollows of different stacking aren't told apart.", "search": "The learned potential PET-MAD began 18 scans and 40 guesses with the bonds half made, and refined the lowest, which it also tried at 24 other places. Another learned potential climbed from 32 copies of the lowest tops. DFT tried 4 of the lowest paths, and a lower one may exist. Moves between sites and conformers are taken to be faster than the step. One calculator jumped between all these structures, which is the likely cause of any warning on its trajectory's energy.", "known_errors": ["Against 15 barriers of small molecules on Ru, Rh, Ir and NiAl, derived from measurements (three are those of functionals that match molecular beams, one of them RPBE), the mean absolute error was 0.41 eV (46% of the mean size) in rev-vdW-DF2, 0.50 (55%) in r²SCAN+rVV10, 0.35 (39%) in optB88-vdW and 0.16 (18%) in RPBE. On average rev-vdW-DF2 put the 7 from the gas 0.56 eV (77%) too low, the 5 splittings on the surface 0.29 eV (31%) too low and the 3 recombinations 0.28 eV (22%) too high. In rev-vdW-DF2, 29 differences between them of over 0.2 eV (0.87 on average) were 58% off, and 86% had the right sign. So rev-vdW-DF2 missed our pass mark (0.2 eV and 25%, with differences under 50% off and 85% right in sign). RPBE met it. Trends between faces are barely tested. No measured case had a halogen, a precursor or a large ligand, or was on Mo or a silicide.", "In all 26 whole reactions that were checked against tabulated enthalpies (of metal halides, carbonyls and RuO₄), all four methods put the way from the gaseous precursor to the film too far uphill, by a mean 1.6 to 1.9 eV a molecule (47% to 57% of the mean size). Their spread doesn't show this error, and how it's shared among the steps is unknown.", "A random 162 steps were searched again on PET-MAD alone, about three times as hard and from another seed. In rev-vdW-DF2 its top was over 0.1 eV lower (about 14% of a typical barrier) in 24, and that much higher in 11. Only 10 of the lower ones were converged saddles that lead to the products, and those were at most 0.5 eV lower.", "As a test of the program alone, VASP made r²SCAN+rVV10 single points on the same structures for 1099 steps of smaller fragments without spin. Its barriers differed from our DFT code's by a mean 0.004 eV (0.6% of their mean size), and by at most 0.03."], "outcome": "On the lowest proposed path DFT found no saddle, and its start relaxed straight to the products. The top is no stationary point: DFT relaxed it with its reacting coordinates held where PET-MAD's path was highest, and with springs on any other bond within the adsorbate that was about to part.", "top_above_the_reactants_eV": {"rev-vdW-DF2": -0.1, "r²SCAN+rVV10": 0.1, "optB88-vdW": -0.08, "RPBE": -0.27, "range": "0.37 eV, 269% of their mean size (0.20 eV without RPBE)"}, "rates": {"about": "By transition-state theory, at kT/h over the highest in free energy of the top and the two sides, with no tunnelling, diffusion or count of equivalent paths. Where two fragments meet, a constant is per site, and is to be multiplied by both coverages. The adsorbate's atoms vibrate harmonically on a rigid slab, with imaginary modes and those under 50 cm⁻¹ raised to that, which understates the entropy of what is loosely bound.", "°C": [200, 300, 400], "forward": {"rev-vdW-DF2_zero_point_change_to_the_top_eV": -0.02, "rev-vdW-DF2_prefactor_over_the_top_at_300_°C_per_s": "9.1e+12", "log10_rate_constant_per_s": {"rev-vdW-DF2": [13.0, 13.1, 13.1], "r²SCAN+rVV10": [12.0, 12.2, 12.3], "optB88-vdW": [13.0, 13.1, 13.1], "RPBE": [13.0, 13.1, 13.1], "range": [1.0, 0.9, 0.8], "range_without_RPBE": [1.0, 0.9, 0.8]}}}, "in_rev-vdW-DF2": {"apart": {"Hf(HF)(NH)F2*": "Hf to 4 Hf and 1 N; F to 1 Hf (×2); N to 1 Hf", "Hf(NH)F2*": "Hf to 4 Hf and 1 N; F to 1 Hf; N to 1 Hf"}, "along_the_path": {"top": {"eV_against_the_top_on_the_structures_mesh": 0.0, "parting_Hf1–F2_Å": 3.68, "bonded": "Hf to 4 Hf and 1 N; F to 1 Hf; N to 1 Hf"}, "after": {"eV_against_the_top_on_the_structures_mesh": -0.06, "parting_Hf1–F2_Å": 3.19, "bonded": "Hf to 4 Hf and 1 N; F to 1 Hf (×2); N to 1 Hf"}}, "at_the_top": {"bonds_to_the_slab_Å": {"Hf1–N(s)": [2.21], "Hf1–Hf(s)": [3.14, 3.23, 3.26, 3.26], "F5–Hf(s)": [2.18], "N6–Hf(s)": [2.09]}, "own_bonds_Å": {"F2–H3": 0.97, "Hf1–F4": 1.99, "Hf1–F5": 2.1, "Hf1–N6": 1.99, "N6–H7": 1.02}, "bader_charge_e": -0.8, "bader_charges_e": {"Hf1": 1.91, "F2": -0.79, "H3": 0.72, "F4": -0.77, "F5": -0.78, "N6": -1.45, "H7": 0.36}, "work_function_eV": {"clean": 2.87, "with_it": 3.45}, "d_band_centre_of_the_bonded_atoms_when_clean_eV": 1.44, "largest_move_of_a_slab_atom_Å": 0.24, "wavenumbers_cm-1": "31i 60 66 87 101 117 138 145 202 226 294 348 403 483 503 603 622 712 750 3216 3436", "structure_Å": "Hf1 0.00 0.00 2.22; F2 0.43 3.63 2.64; H3 0.15 2.81 3.08; F4 -0.14 1.35 3.67; F5 -1.05 -1.81 2.12; N6 1.82 -0.81 2.16; H7 2.43 -0.92 2.97; Hf(s) 1.00 2.07 -0.06; Hf(s) 2.07 -1.05 0.10; Hf(s) -2.07 1.04 -0.08; Hf(s) -1.06 -2.10 -0.04; N(s) 0.01 -0.09 0.01"}}, "notes": ["HF* has no energy, as it relaxed to F* + H*.", "In rev-vdW-DF2, optB88-vdW, RPBE the top lies below the reactants or the products, so the barrier is only the rise to the higher of those."], "doubts": ["Some of these results are doubtful; see the notes after them."], "notes_on_the_results": {"doubts": ["No minimum was found for HF on this face, so the barrier leaves out the products. With HF as a gas they lie 0.43 eV above the reactants in rev-vdW-DF2, and 0.53 eV above this top, so freeing it takes at least that much more."]}, "run_times": ["a search for a fragment's poses with the learned potential PET-MAD (87 atoms): 726 s on 16 vCPUs (Intel Xeon).", "a search for a step's saddles with the learned potential PET-MAD (87 atoms): 2,282 s on 16 vCPUs (AMD EPYC).", "rev-vdW-DF2 search for a saddle and its ends in our DFT code, with the learned potential PET-MAD choosing the steps, 2 runs (87 atoms): 691 to 2,558 s each on 16 vCPUs (AMD EPYC, Intel Xeon).", "rev-vdW-DF2 relaxation of a slab in our DFT code (80 atoms): 41 s on 16 vCPUs (AMD EPYC).", "rev-vdW-DF2 single point on a slab in our DFT code, with a search for lower electronic states, 3 runs (80 to 87 atoms): 50 to 980 s each on 16 vCPUs (AMD EPYC, Intel Xeon).", "r²SCAN+rVV10 single point on a slab in our DFT code, with a search for lower electronic states, 2 runs (80 to 87 atoms): 185 to 325 s each on 16 vCPUs (AMD EPYC).", "optB88-vdW single point on a slab in our DFT code, with a search for lower electronic states, 2 runs (80 to 87 atoms): 68 to 99 s each on 16 vCPUs (AMD EPYC).", "RPBE single point on a slab in our DFT code, with a search for lower electronic states, 2 runs (80 to 87 atoms): 60 to 143 s each on 16 vCPUs (AMD EPYC, Intel Xeon).", "searches for saddles and their ends with a learned potential, and not DFT (87 atoms): 29 s on one shared H100.", "rev-vdW-DF2 force constants of an adsorbate by finite differences in our DFT code, 2 runs (87 atoms): 457 to 678 s each on 16 vCPUs (AMD EPYC, Intel Xeon)."]}